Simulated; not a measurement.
{"formula": "SrCuAs", "space_group": "P6_3/mmc", "property": "point defect", "of": {"defect": "interstitial H"}, "method": {"name": "HSE06 supercell at one k-point, with the atoms held where r²SCAN left them after a search in PBEsol, and corrected for its size", "program": "VASP 6.6.1, with our DFT code for the band gap and the permittivities, and pydefect 0.10.1 for the correction", "known_error": "Hydrogen's levels were 0.09 eV from measured ones on average in eight semiconductors."}, "notes": ["Charges from +1 to −1 were calculated, in a supercell of 48 atoms whose images lie 11.2 Å apart. There, at one mean-value k-point, away from Γ, VASP relaxed eleven defect structures with PBEsol, and then, with r²SCAN, the best at each charge that the defect held. A relaxation stops, often at its first step in the second functional, once it is predicted to gain under 4 meV more in the first or 8 meV in the second, and that gain is counted. One that runs out of steps may have up to 50 meV left. The size correction (after Kumagai and Oba) uses a static permittivity of 16.5 to 19.2 by axis.", "A shallow level's depth isn't the hybrid's own, since the model takes its mass and permittivity from the study in r²SCAN."], "caution": "Some of these results are doubtful; see the notes after them.", "structure": {"cell": {"a": 4.248, "c": 8.566}, "sites": [["Sr", "2a", 0, 0, 0], ["Cu", "2c", "1/3", "2/3", 0.25], ["As", "2d", "1/3", "2/3", 0.75]], "relaxed_in": "r²SCAN", "starting_structure": "a calculated one from the Materials Project"}, "values": {"host_band_gap_eV": 0.54, "stable_charges": [0, -1], "transition_levels": [{"charges": "0/-1", "above_valence_band_eV": 0.0, "below_conduction_band_eV": 0.54, "kind": "shallow acceptor"}]}, "ground_state": {"method": "r²SCAN", "program": "our DFT code", "energy_above_hull_meV_per_atom": 0, "magnetic_order": "none"}, "notes_on_the_results": {"notes": ["VASP then ran HSE06 on two of the defect's structures and on the perfect cell, with the atoms held. Those are the states that were stable in r²SCAN or might become so, and the hybrid hasn't tested any other charge. The valence-band top is the perfect cell's highest level, moved by r²SCAN's step from its k-point to the true top, and the gap of 0.5 eV is HSE06's by our DFT code.", "As the Fermi level rises through the gap, the defect's charge goes from 0 to −1. (0/−1) is shallow: no deeper state of its hole was found, and a hydrogen-like model with a calculated band mass of 0.22 free-electron masses binds it by under 0.01 eV. No positive state was found to be stable in the gap.", "Counting from the valence-band top, the study from r²SCAN's energies, in the same gap, has (0/−1) shallow, under 0.01 eV from the valence-band top by a hydrogen-like model.", "At a charge of −1, it has 1 Cu at 1.62 Å and 3 Sr at 2.40 Å.", "In HSE06 some of the charge is in a band at a charge of 0, so that state is left out.", "These further numbers aren't settled. A state at a charge of 0 isn't counted, since some of the charge is in a band. If it is counted, then by HSE06's own states, at 0 and −1, (0/−1) lies 0.27 eV inside the valence band. The energy of so spread a hole depends on the cell. At its one k-point, the perfect crystal's highest filled level lies 0.48 eV below the valence-band top, and the hole gains up to 0.12 eV by exchange with itself.", "Only its likeliest places were calculated, so a lower one may have been missed. With so narrow a gap in r²SCAN the bands are far from parabolic, so the band mass is rough, and so is a shallow level's depth. Only the nearest neighbours are listed, so longer bonds may be left out.", "The remaining notes are on the crystal's structure and ground state.", "In r²SCAN, a gap as narrow as this crystal's is often half the real one, or less."]}, "run_times": {"this_property": ["Our DFT code, r²SCAN single point (6 atoms, 81 k-points): 6 s on 4 vCPUs (AMD EPYC).", "Our DFT code, HSE06 single point with band energies, 2 runs (6 atoms, 196 k-points): 44 s (bands at 3 k-points) and 57 s (bands at 1 k-point) on 16 vCPUs (AMD EPYC).", "Our DFT code, r²SCAN single point with band energies (6 atoms, 196 k-points, bands at 4 k-points): 8 s on 4 vCPUs (AMD EPYC).", "Our DFT code, r²SCAN DFPT Γ-point phonons, permittivity and Born charges with their ground state (6 atoms, 405 k-points, further k-points of its own for the field's response): 66 s on 16 vCPUs (AMD EPYC).", "pydefect, finite-size charge corrections, 12 runs: 2 s each on 4 vCPUs, summing to 24 s.", "Its runs, timed or not, include those on the perfect crystal, and the semilocal search for the defect's structures."]}}